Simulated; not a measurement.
{"formula": "SrCa2WO6", "space_group": "R3", "property": "elastic stiffness", "method": {"name": "r²SCAN, from the stresses under strains of about 1% with the atoms relaxed, at 0 K", "program": "dft", "known_error": "In our tests of r²SCAN on semiconductors and insulators without moments, the bulk modulus was typically 6% from the measured one (167 crystals), and the shear modulus 4%, mostly too high (57)."}, "notes": ["The constants are the independent ones, in Voigt's notation, with x along a and y in the plane of a and b.", "The first three moduli are a polycrystal's, as Hill's means of Reuss's and Voigt's bounds, and they give the sound speeds and the Debye temperature. The hydrostatic bulk modulus is a single crystal's, in the limit of zero pressure. The minimum conductivity is Cahill's estimate of what vibrations alone would carry in the same solid fully disordered, at high temperature, and isn't the crystal's.", "An elastically stable crystal can still have unstable vibrations.", "The values leave out spin–orbit coupling.", "The remaining notes are on the crystal's structure and ground state.", "In a wide-gap oxide of Ti, V, Nb, Ta, Mo or W, the gap in r²SCAN is typically 0 to 15% below the measured edge of absorption, by our tests.", "With spin–orbit coupling a gap in r²SCAN is usually too narrow, so it needn't be nearer the real one than the gap without."], "values": {"bulk_modulus_GPa": 111, "shear_modulus_GPa": 47.7, "young_modulus_GPa": 125, "poisson_ratio": 0.31, "elastically_stable": true, "elastic_constants_GPa": {"C11": 203, "C12": 99.6, "C13": 69.9, "C33": 141, "C44": 47.2, "C14": 3.1, "C15": 14.1}, "density_g_per_cm3": 5.23, "hydrostatic_bulk_modulus_GPa": 108, "bulk_modulus_bounds_GPa": [108, 114], "shear_modulus_bounds_GPa": [45.7, 49.7], "universal_anisotropy_index": 0.51, "bulk_over_shear_modulus": 2.33, "young_moduli_along_x_y_z_GPa": [135, 135, 109], "linear_compressibilities_along_x_y_z_per_TPa": [2.16, 2.16, 4.96], "longitudinal_sound_speed_km_per_s": 5.78, "transverse_sound_speed_km_per_s": 3.02, "mean_sound_speed_km_per_s": 3.38, "debye_temperature_K": 415, "minimum_lattice_thermal_conductivity_W_per_m_K": 1.1}, "structure": {"cell": {"a": 5.742, "c": 14.937}, "sites": [["Sr", "3a", 0, 0, 0], ["Ca", "3a", 0, 0, 0.2203], ["Ca", "3a", 0, 0, 0.7256], ["W", "3a", 0, 0, 0.5159], ["O", "9b", 0.0668, 0.3649, 0.1183], ["O", "9b", 0.0734, 0.6706, 0.2679]], "relaxed_in": "r²SCAN", "starting_structure": "a calculated one from the Alexandria database"}, "ground_state": {"method": "r²SCAN", "program": "dft", "energy_above_hull_meV_per_atom": 81, "magnetic_order": "none"}, "run_times": {"this_property": ["r²SCAN relaxation in a fixed cell for the elastic constants, 4 runs (10 atoms, 5×5×5 k-mesh, 5 steps): 16 to 18 s each on 16 vCPUs (AMD EPYC), summing to 66 s.", "r²SCAN relaxation in a fixed cell for the elastic constants (10 atoms, 5×5×5 k-mesh, 3 steps): 14 s on 4 vCPUs (AMD EPYC).", "Together these used 19 vCPU-minutes."]}}